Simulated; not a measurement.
{"formula": "CoIr5", "space_group": "Cmmm", "property": "relaxed structure and formation energy", "method": {"name": "r²SCAN", "program": "dft", "known_error": "On magnetic metals in our tests, it missed measured formation enthalpies by 0.08 eV per atom and volumes by 2% on average. Its competing phases and elements may have used one too. Put on one zero, their energies agreed within 0.13 meV per atom in nine of ten, but about one magnetic run in fifty ended in another state."}, "notes": ["A learned potential took the relaxation's first steps, and DFT finished it. No distortion of lower symmetry was looked for, except any that an order of spins or orbitals brings, so the crystal may be unstable against one.", "The values with spin–orbit coupling rest on a further run, with no atom moved and the spins started along c. All the others leave it out.", "The hull is built from a list of measured and predicted phases of these elements, in the same method. Most of those were relaxed by a learned potential and then loosely by DFT, which in a few left the potential's cell as it was.", "In our tests the cohesive energies of 22 transition metals missed by 0.4 eV per atom on average, and a compound carries its elements' errors in proportion.", "The states at the Fermi level are averaged over about 0.1 eV.", "A label such as Ir1 counts that element's sites, in the structure's order.", "The formation energy is relative to ferromagnetic fcc Co (lower in r²SCAN than its usual form) and fcc Ir.", "Our list of phases has no other structure of this formula, so none was compared.", "r²SCAN puts the magnetic metals Cr, Fe and Co too low in energy beside many of their compounds, so one that has been made can seem unstable, most of all where that element is among its competing phases. In our tests, the formation energies of CoSb, Co₂P, Zr₂Co, HfCo₂, FeGe, FeSi and Cr₃Si lay about 0.1 to 0.2 eV per atom above measured ones, but those of Pt's alloys with Cr or Fe (CrPt₃, FePt, FePt₃ and Fe₃Pt) lay about as far below.", "r²SCAN can give a metal moments that are too large, or that the real one lacks, and can choose the wrong order."], "values": {"formation_energy_eV_per_atom": 0.015, "energy_above_hull_meV_per_atom": 15, "cohesive_energy_eV_per_atom": 6.71, "band_gap_eV": 0.0, "states_at_fermi_level_per_eV_per_atom": 0.8, "unenhanced_sommerfeld_coefficient_mJ_per_K2_per_mol_of_atoms": 1.88, "density_g_per_cm3": 20.51, "volume_Å3_per_atom": 13.77, "magnetic_order": "antiferromagnetic", "kind_of_order_is_decided_in_this_method": true, "net_moment_μB_per_formula_unit": 0.0, "formation_energy_with_spin_orbit_eV_per_atom": 0.009, "band_gap_with_spin_orbit_eV": 0.0, "states_at_fermi_level_with_spin_orbit_per_eV_per_atom": 0.84, "dimensions_of_bonding": 3, "is_polar": false, "nearest_neighbours_Å": {"Co–Ir": 2.66, "Ir–Ir": 2.67}, "neighbours": {"Co": "12 Ir (4 at 2.66, 4 at 2.69 and 4 at 2.70 Å) [cuboctahedron]", "Ir1": "8 Ir (4 at 2.67 and 4 at 2.70 Å) and 4 Co at 2.69 Å [cuboctahedron]", "Ir2": "10 Ir (2 at 2.67, 4 at 2.69 and 4 at 2.70 Å) and 2 Co at 2.70 Å [cuboctahedron]", "Ir3": "2 Co at 2.66 Å and 10 Ir at 2.67 to 2.74 Å [cuboctahedron]"}, "shortest_distances_of_other_pairs_Å": {"Co–Co": 3.8}, "lowest_mixture_of_other_formulas": [{"formula": "Ir", "share_of_atoms": 0.833}, {"formula": "Co", "share_of_atoms": 0.167}], "energy_above_that_mixture_meV_per_atom": 15}, "structure": {"cell": {"a": 3.813, "b": 11.408, "c": 3.798}, "sites": [["Co", "2a", 0, 0, 0], ["Ir", "2c", 0.5, 0, 0.5], ["Ir", "4i", 0, 0.3322, 0], ["Ir", "4j", 0, 0.1639, 0.5]], "relaxed_in": "r²SCAN", "before_relaxation": {"source": "a calculated one from the Alexandria database", "space_group": "Cmmm", "cell": {"a": 3.827, "b": 11.468, "c": 3.813}, "sites": [["Co", "2a", 0, 0, 0], ["Ir", "2c", 0.5, 0, 0.5], ["Ir", "4i", 0, 0.3328, 0], ["Ir", "4j", 0, 0.1634, 0.5]]}}, "notes_on_the_results": {"notes": ["The relaxed crystal is itself among the listed phases, one from Alexandria."]}, "run_times": {"relaxation_and_ground_state": ["The learned potential PET-OMat, first guess at the structure, which DFT may not use (6 atoms): 8 s on 4 vCPUs (Intel Xeon).", "r²SCAN single point, 8 runs (6 atoms): from 8 s (120 k-points, spin-polarised) to 28 s (972 k-points, spin-polarised) on 4 vCPUs (AMD EPYC), summing to 2.0 min.", "r²SCAN single point, 6 runs (12 atoms, spin-polarised): from 8 s (288 k-points, light settings) to 15 s (540 k-points) on 16 vCPUs (AMD EPYC), summing to 65 s.", "r²SCAN relaxation, 4 runs (spin-polarised): from 9 s (6 atoms, 480 k-points, 4 steps) to 25 s (12 atoms, 540 k-points, 3 steps) on 16 vCPUs (AMD EPYC), summing to 69 s.", "r²SCAN single point with band energies (12 atoms, 540 k-points, bands at 192 k-points, spin-polarised): 27 s on 16 vCPUs (AMD EPYC).", "r²SCAN single point with density of states (12 atoms, 135 k-points, 1,080-point k-mesh for the density of states, spin-polarised): 17 s on 16 vCPUs (AMD EPYC).", "r²SCAN+SOC single point with density of states (12 atoms, 135 k-points, 1,080-point k-mesh for the density of states): 3.2 min on 16 vCPUs (AMD EPYC).", "Together these used 1.8 vCPU-hours."]}}